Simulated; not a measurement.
{"formula": "CsC3N3Se3", "space_group": "C2/c", "property": "effective masses", "method": {"name": "r²SCAN+rVV10 without spin–orbit coupling or phonons, as the bare bands' conductivity masses, averaged over each edge's carriers at 300 K", "program": "The DFT code and BoltzTraP2 26.3.1", "known_error": "In our tests against HSE06 with spin–orbit coupling, r²SCAN's mean masses were 8% off for the electrons of 12 semiconductors and 13% off for the holes of nine, which were mostly too light."}, "notes": ["A carrier's mass is the harmonic mean over directions.", "The distance to the next band is the least at one k-point, among the states within 0.1 eV of the edge.", "Values are capped at 50 mₑ. A heavier mass is only rough, and the interpolation's noise can make it far too light.", "Coordinates of k are in the reciprocal axes of the conventional cell.", "The remaining notes are on the crystal's structure and ground state.", "The gap in r²SCAN+rVV10 is typically 20 to 30% too narrow, by our tests."], "values": {"electron_mass_mₑ": 0.67, "electron_masses_by_direction_mₑ": {"along [101]": 0.23, "at 22° from [10−1]": 31, "along b": "over 50"}, "electron_mass_within_layers_mₑ": 0.45, "electron_density_of_states_mass_mₑ": 7.9, "effective_density_of_conduction_states_at_300_K_per_cm3": 5.6e+20, "conduction_bottom_at": "zone-boundary point k = (0.5, 0.5, 0)", "distance_to_the_next_conduction_band_eV": 0.0, "hole_mass_mₑ": 2.8, "hole_masses_by_direction_mₑ": {"at 10° from a": 1.2, "at 10° from the normal to the ab plane": 5.0, "along b": "over 50"}, "hole_mass_within_layers_mₑ": 1.9, "hole_density_of_states_mass_mₑ": 6.9, "effective_density_of_valence_states_at_300_K_per_cm3": 4.5e+20, "valence_top_at": "near k = (0.16, 0.09, 0.49)", "distance_to_the_next_valence_band_eV": 0.0}, "structure": {"cell": {"a": 7.797, "b": 22.32, "c": 5.199, "beta": 93.12}, "sites": [["Cs", "4e", 0, 0.2219, 0.25], ["C", "4e", 0, 0.639, 0.25], ["C", "8f", 0.2156, 0.1235, 0.8192], ["N", "4e", 0, 0.6911, 0.25], ["N", "8f", 0.2314, 0.1684, 0.7084], ["Se", "4e", 0, 0.5574, 0.25], ["Se", "8f", 0.1846, 0.0574, 0.0126]], "relaxed_in": "r²SCAN+rVV10", "starting_structure": "a calculated one from the Materials Project"}, "ground_state": {"method": "r²SCAN+rVV10", "program": "dft", "energy_above_hull_meV_per_atom": 400, "magnetic_order": "none"}, "notes_on_the_results": {"notes": ["Electrons, whose edge lies at the zone-boundary point k = (0.5, 0.5, 0): 0.23 mₑ along [101], 31.1 at 22° from [10−1] and 110 along b, with a harmonic mean of 0.67. Within the layers the mass runs from 0.23 mₑ along [101] to 31.1 at 22° from [10−1], with a harmonic mean of 0.45. Their density-of-states mass, with all bands and valleys, is 7.93 mₑ. At the edge's own wavevector, the next band lies 0.06 eV higher. Among the states within 0.1 eV of the edge, that vertical distance falls to zero.", "Holes, whose edge lies at a point near k = (0.16, 0.09, 0.49): 1.16 mₑ at 10° from a, 4.99 at 10° from the normal to the ab plane and 690 along b, with a harmonic mean of 2.82. Within the layers the mass runs from 1.16 mₑ at 10° from a to 4.99 at 10° from the normal to the ab plane, with a harmonic mean of 1.88. Their density-of-states mass, with all bands and valleys, is 6.85 mₑ. At the edge's own wavevector, the next band lies 0.13 eV lower. Among the states within 0.1 eV of the edge, that vertical distance falls to zero."]}, "run_times": {"this_property": ["r²SCAN+rVV10 single point with band energies, 6 runs (20 atoms, 18 k-points): from 9 s (bands at 46 k-points) to 47 s (bands at 320 k-points) on 16 vCPUs (AMD EPYC), summing to 3.0 min.", "r²SCAN+rVV10 single point with band energies (20 atoms, 18 k-points, bands at 2 k-points): 16 s on 4 vCPUs (AMD EPYC).", "BoltzTraP2, band interpolation and Boltzmann transport (20 atoms, 6 bands, 803 irreducible k-points): 29 s on 4 vCPUs (AMD EPYC).", "Together these used 50 vCPU-minutes."]}}